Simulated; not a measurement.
{"formula": "Ag2MnFe2(PO4)3", "space_group": "C2/c", "property": "effective masses", "method": {"name": "r²SCAN+U without spin–orbit coupling or phonons, as the bare bands' conductivity masses, averaged over each edge's carriers at 300 K", "program": "The DFT code and BoltzTraP2 26.3.1"}, "notes": ["A carrier's mass is the harmonic mean over directions.", "The distance to the next band is the least at one k-point, among the states within 0.1 eV of the edge.", "The masses are averaged over magnetic domains.", "The moments are held in their order, which a real crystal may have lost at 300 K. Another order, even of nearly the same energy, can halve or double a heavy mass.", "Values are capped at 50 mₑ. A heavier mass is only rough, and the interpolation's noise can make it far too light.", "These masses can depend strongly on the U, and with the same U two codes differed by a quarter in one of our tests. Real carriers in such a crystal may hop as small polarons, which are left out.", "The remaining notes are on the crystal's structure and ground state.", "In our tests on oxides, the gap in r²SCAN with a U missed measured ones by 0.5 eV on average, and was about as often too wide as too narrow.", "r²SCAN+U can choose the wrong magnetic order, or give one to a crystal that really has none."], "caution": "Some of these results are doubtful; see the notes after them.", "structure": {"cell": {"a": 12.056, "b": 12.627, "c": 6.536, "beta": 114.04}, "sites": [["Ag", "4a", 0, 0, 0], ["Ag", "4e", 0, 0.4923, 0.25], ["Mn", "4e", 0, 0.7668, 0.25], ["Fe", "8f", 0.2211, 0.3369, 0.6242], ["P", "4e", 0, 0.2141, 0.25], ["P", "8f", 0.2363, 0.3916, 0.1184], ["O", "8f", 0.0442, 0.2841, 0.4631], ["O", "8f", 0.102, 0.1412, 0.2504], ["O", "8f", 0.1289, 0.1026, 0.8334], ["O", "8f", 0.1643, 0.3361, 0.8903], ["O", "8f", 0.1784, 0.4978, 0.6061], ["O", "8f", 0.2222, 0.3259, 0.3071]], "relaxed_in": "r²SCAN+U (U = 1.7 eV on Mn and 2.5 eV on Fe)", "starting_structure": "a calculated one from the Materials Project"}, "values": {"electron_mass_mₑ": 13, "electron_masses_by_direction_mₑ": {"along b": 5.6, "along c": 20, "normal to the bc plane": "over 50"}, "electron_density_of_states_mass_mₑ": 13, "effective_density_of_conduction_states_at_300_K_per_cm3": 1.1e+21, "distance_to_the_next_conduction_band_of_its_spin_eV": 0.0, "hole_mass_mₑ": 9.9, "hole_masses_by_direction_mₑ": {"along b": 4.5, "at 9° from c": 15, "at 9° from the normal to the bc plane": "over 50"}, "hole_density_of_states_mass_mₑ": 8.3, "effective_density_of_valence_states_at_300_K_per_cm3": 6e+20, "distance_to_the_next_valence_band_of_its_spin_eV": 0.0}, "ground_state": {"method": "r²SCAN+U", "program": "dft", "energy_above_hull_meV_per_atom": 4, "magnetic_order": "antiferromagnetic"}, "notes_on_the_results": {"notes": ["Electrons: 5.62 mₑ along b, 20.5 along c and over 640 normal to the bc plane, with a harmonic mean of 13.1. Their density-of-states mass, with all bands and valleys, is 12.7 mₑ. At the edge's own wavevector, the next band of its spin lies 0.10 eV higher. Among the states within 0.1 eV of the edge, that vertical distance falls to zero.", "Holes: 4.47 mₑ along b, 15.2 at 9° from c and 73 at 9° from the normal to the bc plane, with a harmonic mean of 9.91. Their density-of-states mass, with all bands and valleys, is 8.29 mₑ. At the edge's own wavevector, the next band of its spin lies 0.14 eV lower. Among the states within 0.1 eV of the edge, that vertical distance falls to zero.", "The gap of these bands, 0.52 eV, is well under HSE06's, 1.11, but HSE06 can overstate the gaps of such compounds, so either may be the nearer.", "The real crystal may be a metal, without these band edges.", "The magnetic cell is twice as large as the crystal's primitive cell. That folds the bands, so the next band can be the same one, brought from another wavevector.", "A check of the slopes at some points suggests that the interpolation makes the electrons about 8% too heavy.", "A check of the slopes at some points suggests that the interpolation makes the holes about 9% too heavy."], "on_the_method": {"known_error": "We have no test on magnets or on bands as narrow as its electrons' and holes', whose masses depend strongly on the functional and the U, and whose real carriers often hop as small polarons."}}, "run_times": {"this_property": ["r²SCAN+U single point with band energies, 9 runs (80 atoms, 48 k-points, spin-polarised): from 2.6 min (bands at 1 k-point) to 9.7 min (bands at 160 k-points) on 16 vCPUs (AMD EPYC), summing to 61 min.", "BoltzTraP2, band interpolation and Boltzmann transport (80 atoms, 16 bands, 321 irreducible k-points): 6 s on 4 vCPUs (AMD EPYC).", "Together these used 16 vCPU-hours."]}}